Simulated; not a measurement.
{"formula": "La6PdCu", "space_group": "I4/mmm", "property": "orbital make-up of the electronic states", "method": {"name": "r²SCAN, with Löwdin's projections of the states", "program": "our DFT code", "known_error": "In our tests on 61 crystals, our DFT code and VASP agreed within 0.05 eV on a centre and 1 point on a share nine times in ten, but another choice of orbitals often changes a share by 10 to 60% of itself, and typically moves a centre by 0.1 eV, or by 0.3 for an early metal's d and 0.7 for a metal's p."}, "notes": ["Our DFT code projects the states on free atoms' orbitals, made orthogonal by Löwdin's method, and our own script averages over energy, so counts and shares are approximate.", "A shell's centre is the mean energy of the middle 80% of its filled states, over all its element's atoms, and its marks are the means around their 10% and 90% points. Its count includes its share of the bonds, so a formally empty shell has one too.", "Energies are from the Fermi level, and states are counted down to −12 eV, or −17 for La 5d. A shell may have gaps between its marks, so its centre is a mean and needn't be a level. Weight in a distant band can pull a mark far out, and the centre too.", "Densities of states are of both spins, and are converged to about 5%, except beside narrow peaks and in dips. Those at the Fermi level are averaged over about 0.1 eV, so beside a steep edge they take in its tail.", "The rest of the states lies in shells that aren't named, such as most elements' outer s, or in no orbital, as between the atoms. Most metals' empty p shells aren't projected on, so their neighbours' counts and shares take in part of that weight.", "The d shell of La is wide enough to take in part of the neighbours' states, so its weight in the filled states and at the Fermi level can be too high.", "The f shell of La is empty in the free atom, so its count is mixed in from other states, and its weight in the filled states and at the Fermi level depends much on the projection.", "The remaining notes are on the crystal's structure and ground state.", "r²SCAN can give a metal moments that are too large, or that the real one lacks, and can choose the wrong order."], "values": {"filled_shells": {"La 5d": {"electrons_per_atom": 2.3, "centre_eV": -1.19, "lower_mark_eV": -3.2, "upper_mark_eV": -0.3}, "La 4f": {"electrons_per_atom": 0.1, "centre_eV": -1.01, "lower_mark_eV": -3.2, "upper_mark_eV": -0.1}, "Pd 4d": {"electrons_per_atom": 9.2, "centre_eV": -3.22, "lower_mark_eV": -3.6, "upper_mark_eV": -2.5}, "Cu 3d": {"electrons_per_atom": 9.7, "centre_eV": -2.97, "lower_mark_eV": -3.2, "upper_mark_eV": -2.6}}, "states_at_the_fermi_level_per_eV_per_atom": 1.04, "mean_states_per_eV_per_atom_in_ranges_from_the_fermi_level": {"−1.5 to 0 eV": 1.08, "−0.3 to 0 eV": 0.86, "0 to 0.3 eV": 0.98, "0 to 1.5 eV": 1.34}, "shares_at_the_fermi_level_percent": {"La 5d": 72, "La 4f": 8, "Pd 4d": 3, "Cu 3d": 1, "the rest": 16}, "states_at_the_fermi_level_per_eV_per_atom_of_its_element": {"La 5d": 0.99, "La 4f": 0.11, "Pd 4d": 0.24, "Cu 3d": 0.12}}, "structure": {"cell": {"a": 5.293, "c": 17.837}, "sites": [["La", "4e", 0, 0, 0.2514], ["La", "8g", 0, 0.5, 0.0985], ["Pd", "2a", 0, 0, 0], ["Cu", "2b", 0, 0, 0.5]], "relaxed_in": "r²SCAN", "starting_structure": "a calculated one from the Alexandria database"}, "ground_state": {"method": "r²SCAN", "program": "our DFT code", "energy_above_hull_meV_per_atom": 41, "magnetic_order": "antiferromagnetic"}, "notes_on_the_results": {"notes": ["Within 1.5 eV of the Fermi level the density of states, per eV and atom and averaged over about 0.1 eV, is highest (2.13) at the upper end of that range. Within 1.5 eV of the Fermi level it is lowest (0.74) at the lower end of that range."]}, "run_times": {"this_property": ["Our DFT code, r²SCAN single point with density of states, 2 runs (16 atoms, 147 k-points, 676-point k-mesh for the density of states, spin-polarised): 2.3 to 3.0 min each on 16 vCPUs (AMD EPYC)."]}}